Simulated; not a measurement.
{"formula": "Mn2CoGe", "space_group": "Imm2", "property": "Raman spectrum", "method": {"name": "harmonic modes at Γ, from force constants by displacements in r²SCAN", "program": "The DFT code, with our own scripts for the modes and their symmetries", "known_error": "In our tests on 8 metals, half of 23 measured Raman lines were met within 2.1%, but three were 13 to 15% off."}, "notes": ["Only a few kinds of bond are examined in naming a mode's motion, so it may also stretch others.", "The lines' areas aren't calculated.", "Scattering by magnons is left out.", "The k-points can move a metal's low modes far: in our tests a denser mesh raised one by half in one metal, and made a large imaginary one real in another.", "The remaining notes are on the crystal's structure and ground state.", "r²SCAN puts the magnetic metals Cr, Fe and Co too low in energy beside many of their compounds, so one that has been made can seem unstable, most of all where that element is among its competing phases.", "r²SCAN can give a metal moments that are too large, or that the real one lacks, and can choose the wrong order.", "r²SCAN's large moments on Mn made several metals' volumes over 5% too large in our tests."], "caution": "Some of these results are doubtful; see the notes after them.", "values": {"lines_allowed_by_symmetry": 9, "strongest_line_cm-1": null, "strongest_line_percent_of_area": null, "strongest_line_efficiency_1e-9_per_cm_per_sr": null, "total_efficiency_1e-9_per_cm_per_sr": null, "lines": [{"frequency_cm-1": 143, "symmetry": "B2", "kinetic_energy_and_motion": "Ge 39%, Mn 32%, Co 29%"}, {"frequency_cm-1": 166, "symmetry": "B1", "kinetic_energy_and_motion": "Co 50%, Ge 26%, Mn 24%; stretches Co–Ge"}, {"frequency_cm-1": 170, "symmetry": "A1", "kinetic_energy_and_motion": "Ge 52%, Mn 25%, Co 23%; stretches Co–Ge"}, {"frequency_cm-1": 204, "symmetry": "A1", "kinetic_energy_and_motion": "Mn 52%, Co 39%"}, {"frequency_cm-1": 213, "symmetry": "B1", "kinetic_energy_and_motion": "Mn 62%, Co 22%, Ge 16%"}, {"frequency_cm-1": 234, "symmetry": "B1", "kinetic_energy_and_motion": "Mn 68%, Ge 28%; stretches Mn–Ge"}, {"frequency_cm-1": 244, "symmetry": "B2", "kinetic_energy_and_motion": "Mn 56%, Co 43%"}, {"frequency_cm-1": 258, "symmetry": "B2", "kinetic_energy_and_motion": "Mn 66%, Ge 31%; stretches Mn–Ge"}, {"frequency_cm-1": 272, "symmetry": "A1", "kinetic_energy_and_motion": "Mn 77%"}], "optical_modes_by_where_symmetry_allows_them": {"Raman and infrared": "3A1 + 3B1 + 3B2"}}, "structure": {"cell": {"a": 3.331, "b": 3.972, "c": 7.922}, "sites": [["Mn", "2a", 0, 0, 0], ["Mn", "2b", 0, 0.5, 0.2505], ["Co", "2a", 0, 0, 0.5023], ["Ge", "2b", 0, 0.5, 0.7566]], "relaxed_in": "r²SCAN", "starting_structure": "a calculated one from the Materials Project"}, "ground_state": {"method": "r²SCAN", "program": "dft", "energy_above_hull_meV_per_atom": 92, "magnetic_order": "antiferromagnetic"}, "notes_on_the_results": {"notes": ["In r²SCAN the crystal has no gap, so any laser would be in resonance.", "A separate calculation of its harmonic spectrum, by frozen waves, found no imaginary mode at its own wavevectors.", "The remaining notes are on the crystal's structure and ground state.", "The crystal's relaxation began in space group F-43m with 4 atoms in the primitive cell, and didn't keep that symmetry.", "Against the structure on which the magnetic orders were first compared, the lowest one's relaxation strains the crystal by up to 28.0%."]}, "run_times": {"this_property": ["r²SCAN finite-difference Γ-point phonons with their ground state (8 atoms, 840 k-points, spin-polarised): 18 min on 16 vCPUs (AMD EPYC)."]}}